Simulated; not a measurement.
{"formula": "Sr2IrGa7", "space_group": "P-4m2", "property": "Bader charges", "method": {"name": "r²SCAN, with Bader's analysis of the density", "program": "our DFT code", "known_error": "In our tests on over 100 crystals, our DFT code's and VASP's mean charges of an element differed by 0.01 e in the median, and by about 0.3 e at most, in perchlorates, where our DFT code's match a calculation with all the electrons."}, "notes": ["Sites are numbered by element in the order of the structure's list, and are given only where an element's atoms differ by 0.05 e or more.", "A Bader charge is not an oxidation state: in a salt it's usually smaller, and in an alloy it also counts how the atoms share the space.", "Our own script averages the atoms' charges, and gives any maximum of the density on a bond between two like atoms of a non-metal or metalloid to those atoms.", "Electrons between the atoms, as in an electride, count as an atom's unless the density has a maximum there.", "The values leave out spin–orbit coupling."], "values": {"mean_charges_e": {"Sr": 1.37, "Ir": -1.24, "Ga": -0.21}, "charges_of_unlike_sites_e": {"Ga1": 0.01, "Ga2": -0.2, "Ga3": -0.21, "Ga4": -0.48, "Ga5": -0.06}, "mean_basin_volumes_Å3": {"Sr": 18.6, "Ir": 26.0, "Ga": 19.7}}, "structure": {"cell": {"a": 4.292, "c": 10.919}, "sites": [["Sr", "2g", 0, 0.5, 0.2462], ["Ir", "1a", 0, 0, 0], ["Ga", "1b", 0.5, 0.5, 0], ["Ga", "1c", 0.5, 0.5, 0.5], ["Ga", "1d", 0, 0, 0.5], ["Ga", "2g", 0, 0.5, 0.6365], ["Ga", "2g", 0, 0.5, 0.8736]], "relaxed_in": "r²SCAN", "starting_structure": "a calculated one from the Alexandria database"}, "ground_state": {"method": "r²SCAN", "program": "our DFT code", "energy_above_hull_meV_per_atom": 82, "magnetic_order": "none"}, "run_times": {"this_property": ["Our DFT code, r²SCAN single point with Bader charges (10 atoms, 432 k-points): 71 s on 4 vCPUs (Intel Xeon)."]}}